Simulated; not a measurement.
{"formula": "Au5Bi2Sb2", "space_group": "C2/m", "property": "plasma frequency and Fermi velocity", "method": {"name": "r²SCAN+rVV10", "program": "The DFT code and BoltzTraP2 26.3.1", "known_error": "In our tests on 28 metals, its plasma frequencies missed the measured ones by 13% in the median and were mostly too high, most of all in the magnets Fe and FeSn, at 1.7 and 2.6 times the measured."}, "notes": ["BoltzTraP2 interpolated the bands from 5538 irreducible k-points. The sums over the Fermi surface are at 300 K, without spin–orbit coupling. The plasma frequency is Drude's, unscreened. All electrons are taken to have one mean free path λ, which isn't calculated. Correlations that make electrons heavier are left out."], "caution": "The crystal's structure or ground state is in some doubt; see the notes after the results.", "structure": {"cell": {"a": 13.434, "b": 4.267, "c": 8.025, "beta": 108.07}, "sites": [["Au", "2a", 0, 0, 0], ["Au", "4i", 0.1725, 0, 0.7303], ["Au", "4i", 0.3215, 0, 0.5287], ["Bi", "4i", 0.3549, 0, 1.0251], ["Sb", "4i", 0.0556, 0, 0.3571]], "relaxed_in": "r²SCAN+rVV10", "starting_structure": "a calculated one from the Alexandria database"}, "values": {"plasma_frequency_eV": 4.92, "rms_fermi_velocity_1e5_m_per_s": 7.76, "resistivity_times_mean_free_path_1e-16_ohm_m2": 16.8, "lowest_plasma_frequency_eV": 4.16, "highest_plasma_frequency_eV": 5.53, "resistivity_times_mean_free_path_along_best_axis_1e-16_ohm_m2": 13.4, "resistivity_times_mean_free_path_along_worst_axis_1e-16_ohm_m2": 22.9}, "ground_state": {"method": "r²SCAN+rVV10", "program": "dft", "energy_above_hull_meV_per_atom": 89, "magnetic_order": "none"}, "notes_on_the_results": {"notes": ["The plasma frequency is 5.53 eV along b, 4.98 along c and 4.16 normal to the bc plane, with a root mean square of 4.92. On their own k-mesh, these sums have 0.37 states per eV and atom at the Fermi level.", "The resistivity times λ is 13.4 × 10⁻¹⁶ Ω m² along b, 16.5 along c and 22.9 normal to the bc plane, with a harmonic mean of 16.8.", "The remaining notes are on the crystal's structure and ground state.", "The crystal's relaxation moved far from the starting structure."]}, "run_times": {"this_property": ["r²SCAN+rVV10 single point with band energies, 14 runs (9 atoms, 225 k-points): from 11 s (bands at 109 k-points) to 36 s (bands at 320 k-points) on 16 vCPUs (AMD EPYC), summing to 6.1 min.", "BoltzTraP2, band interpolation and Boltzmann transport, 4 runs (9 atoms, 7 bands): from 9 s (109 irreducible k-points) to 23 s (1,969 irreducible k-points) on 4 vCPUs (Intel Xeon), summing to 55 s.", "BoltzTraP2, band interpolation and Boltzmann transport (9 atoms, 7 bands, 5,538 irreducible k-points): 75 s on 32 vCPUs (Intel Xeon).", "Together these used 2.4 vCPU-hours."]}}